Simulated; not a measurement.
{"formula": "IrZnGa4", "space_group": "I4/mcm", "property": "plasma frequency and Fermi velocity", "method": {"name": "r²SCAN", "program": "The DFT code and BoltzTraP2 26.3.1", "known_error": "In our tests on 28 metals, its plasma frequencies missed the measured ones by 13% in the median and were mostly too high, most of all in the magnets Fe and FeSn, at 1.7 and 2.6 times the measured."}, "notes": ["BoltzTraP2 interpolated the bands from 4600 irreducible k-points. The sums over the Fermi surface are at 300 K, without spin–orbit coupling. The plasma frequency is Drude's, unscreened. All electrons are taken to have one mean free path λ, which isn't calculated. Correlations that make electrons heavier are left out."], "values": {"plasma_frequency_eV": 4.71, "rms_fermi_velocity_1e5_m_per_s": 6.03, "resistivity_times_mean_free_path_1e-16_ohm_m2": 14.1, "lowest_plasma_frequency_eV": 4.67, "highest_plasma_frequency_eV": 4.8, "resistivity_times_mean_free_path_along_best_axis_1e-16_ohm_m2": 13.1, "resistivity_times_mean_free_path_along_worst_axis_1e-16_ohm_m2": 14.7}, "structure": {"cell": {"a": 6.31, "c": 9.888}, "sites": [["Ir", "4a", 0, 0, 0.25], ["Zn", "4c", 0, 0, 0], ["Ga", "16l", 0.1494, 0.6494, 0.1415]], "relaxed_in": "r²SCAN", "starting_structure": "a calculated one from the Alexandria database"}, "ground_state": {"method": "r²SCAN", "program": "dft", "energy_above_hull_meV_per_atom": 38, "magnetic_order": "none"}, "notes_on_the_results": {"notes": ["The plasma frequency is 4.67 eV in the ab plane and 4.80 along c, with a root mean square of 4.71. On their own k-mesh, these sums have 0.38 states per eV and atom at the Fermi level.", "The resistivity times λ is 14.7 × 10⁻¹⁶ Ω m² in the ab plane and 13.1 along c, with a harmonic mean of 14.1."]}, "run_times": {"this_property": ["r²SCAN single point with band energies (12 atoms, 245 k-points, bands at 50 k-points): 11 s on 4 vCPUs (AMD EPYC).", "r²SCAN single point with band energies, 12 runs (12 atoms, 245 k-points): from 10 s (bands at 105 k-points) to 51 s (bands at 1,800 k-points) on 16 vCPUs (AMD EPYC), summing to 5.7 min.", "BoltzTraP2, band interpolation and Boltzmann transport, 5 runs (12 atoms, 5 bands): from 5 s (50 irreducible k-points) to 26 s (1,800 irreducible k-points) on 4 vCPUs (AMD EPYC), summing to 54 s.", "BoltzTraP2, band interpolation and Boltzmann transport (12 atoms, 5 bands, 4,600 irreducible k-points): 87 s on 32 vCPUs (AMD EPYC).", "Together these used 2.4 vCPU-hours."]}}